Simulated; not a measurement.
{"molecule": "PH2(NEt2)", "what": "How (diethylamino)phosphine ionises, takes up an electron and breaks into ions, in the gas", "formula": "C4H12NP", "ligands": {"NEt2": "diethylamido"}, "about": "Each species is calculated as one molecule in vacuum, in its lowest form found. Molecules are chosen to fill series, and some have never been made.", "series": ["The ions of MH2(NEt2), in the gas", "The ions of P(NEt2)X2, in the gas", "The ions of PH2X, in the gas", "The ions of PH₃₋ₙ(NEt2)ₙ, in the gas", "Ions by the loss of H from MH2(NEt2), in the gas", "Ions by the loss of X from P(NEt2)X2, in the gas", "Ions by the loss of H from PH2X, in the gas", "Ions by the loss of H from PH₃₋ₙ(NEt2)ₙ, in the gas", "Ions by the loss of NEt2 from MH2(NEt2), in the gas", "Ions by the loss of NEt2 from P(NEt2)X2, in the gas", "Ions by the loss of X from PH2X, in the gas"], "method": {"program": "PySCF 2.15.1, with density fitting. Our own code converges most of its orbitals, by direct minimisation, moves the atoms, and does some of its sums in a faster order.", "structures": "Relaxed in ωB97X-D3(BJ) and def2-TZVP (def2-SVP on C and H past 12 atoms), with core potentials beyond Kr, and with diffuse s and p functions for an anion. Differences of its forces gave the harmonic vibrations. Hirshfeld's charges and spins rest on spherical, spin-restricted Hartree–Fock atoms in their ground configurations, with fractional fillings.", "search": "A neutral's shapes, conformers and spins were searched with the learned potential OrbMol-v2, and then with DFT. Each ion was relaxed in its likely spins, first in def2-SVP, from the neutral's structure, from forms that the potential proposed and, with up to 8 atoms, from stretched and bent ones. It's the lowest form that any start reached, even if its bonds changed. Other isomers weren't searched for, and may lie lower.", "energies": "Differences of single points on those structures, with all electrons and scalar relativity (X2C), in x2c-TZVPPall with diffuse s, p and d functions (on H, x2c-TZVPall with a diffuse s). Each electronic state is the lowest found in ωB97X-D3(BJ), and the other methods start from it. Open shells are unrestricted, and so is a singlet where that was found to lower it. The main method is ωB97M-V, whose VV10 term is added after convergence, and B2GP-PLYP is a double hybrid. Each species has the spin that is lowest in ωB97M-V, unless all three other functionals put another lower. PBE0, and r²SCAN more so, tend to spread a hole or an extra electron too widely, which makes such ions too stable. An anion counts only if it holds its electron, in ωB97M-V and at its own structure, since the energy of one that doesn't depends on the basis.", "CCSD(T)": "On BHandHLYP's determinant of the same state, in x2c-QZVPPall with diffuse s to f functions (on H, x2c-TZVPPall with diffuse s and p). The empty orbitals are cut to the natural ones with fillings over about 10⁻⁴, and MP2 adds the rest. The valence is correlated, with the outer core of groups 1 to 12 and the filled d shell of groups 13 and 14. It isn't extrapolated to a complete basis.", "shared_terms": "Every method's value includes the same spin–orbit shift, from two-component X2C with Boettger's screening, in a split-valence basis, with 30% exact and 70% non-collinear Slater exchange, whose spin part is scaled where a transition metal's spin would otherwise change. In tests that scaling itself lowered a state by up to 0.14 eV (2% of an ionisation energy), and which states had it isn't recorded. The shift can also miss much of a degenerate level's lowering, which matters most in small radicals of heavy metals. Adiabatic values and thresholds are for 0 K, with the same unscaled zero-point energies. Vertical ones have none. An affinity is positive where the anion lies below the neutral.", "neutrals_whose_search_was_refined_in_PBE0-D3(BJ)_in_dft": ["PH2(NEt2)", "PH2", "NEt2"]}, "checks_against_measurements": ["On 58 measured vertical ionisation energies of main-group molecules (all closed-shell, and mostly halides, hydrides and organics), ωB97M-V is off by a mean of 0.14 eV (1.3%), which passes the limit of 3% that was set beforehand, as do its trends. It had no case like this one, so this counts as unchecked.", "On 34 measured adiabatic ionisation energies of main-group molecules (mostly small hydrides, halides and alkyls, and none of Ga, In, Sn or Zn), ωB97M-V is off by a mean of 0.16 eV (1.6%), which passes the limit of 3% that was set beforehand, as do its trends. It had no case like this one, so this counts as unchecked.", "On 16 measured thresholds of dissociative ionisation (of halomethanes, three hydrides and three carbonyls), ωB97M-V is off by a mean of 0.25 eV (2.1%), which passes the limit of 3% that was set beforehand, as do its trends. It had no case like this one, so this counts as unchecked.", "Vertical affinities and the other thresholds have no check of their own."], "check_of_the_search": "120 of these molecules, of up to 25 atoms, were drawn at random and calculated again from other starts, with twice the search. Of 63 main-group ones, 59 kept their ionisation energies and adiabatic affinity within 0.05 eV (about 0.5% of an ionisation energy), and in 1 a value changed by over 0.2 eV or only one search found the ion. Of 57 with a transition metal, 54 kept their ionisation energies and adiabatic affinity within 0.05 eV (about 0.5% of an ionisation energy), and in none a value changed by over 0.2 eV or only one search found the ion.", "check_in_a_second_code": "Psi4 1.11 repeated ωB97M-V's single points for 56 small molecules drawn at random, from its own first guess and with no search for the electronic state. Of 99 adiabatic ionisation energies and affinities, 88 agree within 0.02 eV (about 0.2% of an ionisation energy, or 1% of an affinity), and 9 differ by over 0.1 eV. In 8 of those Psi4's total energies are the higher, as they would be if it stopped in a higher state. The median difference is 0.3 meV. ", "ionisation": {"vertical_ionisation_energy": {"eV": {"ωB97M-V": 8.46, "PBE0-D3(BJ)": 8.3, "r²SCAN-D4": 8.21, "B2GP-PLYP-D3(BJ)": 8.45, "CCSD(T)": 8.53}, "agreement": "They agree on its sign, and span 0.32 eV (4% of ωB97M-V's).", "of_which_eV": {"spin–orbit": 0.0}}, "adiabatic_ionisation_energy": {"eV": {"ωB97M-V": 7.63, "PBE0-D3(BJ)": 7.45, "r²SCAN-D4": 7.34, "B2GP-PLYP-D3(BJ)": 7.54, "CCSD(T)": 7.67}, "agreement": "They agree on its sign, and span 0.33 eV (4% of ωB97M-V's).", "of_which_eV": {"zero-point": -0.01, "spin–orbit": 0.0}}, "the_ion's_relaxation_from_the_neutral's_structure_in_ωB97M-V_eV": -0.82, "the_orbital_that_is_emptied_in_ωB97M-V": {"percent_on": {"N 2p": 67, "H 1s": 18, "C 2p": 10}, "rms_radius_Å": 1.6, "without_that_electron_it_is_a": "doublet"}}, "attachment": {"notes": ["At the neutral's structure, PH2(NEt2)⁻ isn't bound in these calculations, so no vertical affinity is given.", "No form of PH2(NEt2)⁻ was found that holds its electron and lies less than 1 eV above PH2(NEt2), in ωB97X-D3(BJ) and without zero-point energy."]}, "breaking": {"a_threshold_is": "The least energy that an electron has to bring, for two parts at rest in their lowest forms. An ion can appear later than that, since no barrier or rate of breaking is calculated, and attachment happens only at the molecule's resonances, which aren't calculated either. A negative threshold means that the step gives out energy. To break a bond into neutrals or an ion pair, an electron usually has to excite the molecule first, which can take several eV more than the energy given. Only the breaks that are listed were calculated, and another, such as one within a ligand or the loss of H2 or HX, may need less.", "breaks": [{"parts": [{"species": "PH(NEt2)", "name": "(diethylamido)hydridophosphorus", "spins": {"PH(NEt2)": "doublet", "PH(NEt2)⁺": "singlet", "PH(NEt2)⁻": "singlet"}, "in_ωB97M-V_eV": {"adiabatic ionisation energy": 6.44, "adiabatic electron affinity": 0.74}}, {"species": "H", "name": "hydrogen atom", "spins": {"H": "doublet", "H⁺": "singlet", "H⁻": "singlet"}, "in_ωB97M-V_eV": {"adiabatic ionisation energy": 13.45, "adiabatic electron affinity": 0.76}}], "thresholds": [{"bond dissociation energy at 0 K": "PH2(NEt2) → PH(NEt2) + H", "eV": {"ωB97M-V": 3.11, "PBE0-D3(BJ)": 2.96, "r²SCAN-D4": 2.94, "B2GP-PLYP-D3(BJ)": 3.0, "CCSD(T)": 3.1}, "agreement": "They agree on its sign, and span 0.17 eV (5% of ωB97M-V's).", "of_which_eV": {"zero-point": -0.27, "spin–orbit": 0.0}}, {"dissociative ionisation": "e⁻ + PH2(NEt2) → PH(NEt2)⁺ + H + 2 e⁻", "eV": {"ωB97M-V": 9.55, "PBE0-D3(BJ)": 9.54, "r²SCAN-D4": 9.53, "B2GP-PLYP-D3(BJ)": 9.44, "CCSD(T)": 9.54}, "agreement": "They agree on its sign, and span 0.11 eV (1% of ωB97M-V's).", "of_which_eV": {"zero-point": -0.21, "spin–orbit": 0.0}, "dissociation_energy_of_PH2(NEt2)⁺_into_these_in_ωB97M-V_eV": 1.92}, {"dissociative ionisation": "e⁻ + PH2(NEt2) → PH(NEt2) + H⁺ + 2 e⁻", "eV": {"ωB97M-V": 16.56, "PBE0-D3(BJ)": 16.59, "r²SCAN-D4": 16.55, "B2GP-PLYP-D3(BJ)": 16.57, "CCSD(T)": 16.7}, "agreement": "They agree on its sign, and span 0.15 eV (1% of ωB97M-V's).", "of_which_eV": {"zero-point": -0.27, "spin–orbit": 0.0}, "dissociation_energy_of_PH2(NEt2)⁺_into_these_in_ωB97M-V_eV": 8.93}, {"dissociative attachment": "e⁻ + PH2(NEt2) → PH(NEt2)⁻ + H", "eV": {"ωB97M-V": 2.36, "PBE0-D3(BJ)": 2.31, "r²SCAN-D4": 2.3, "B2GP-PLYP-D3(BJ)": 2.35, "CCSD(T)": 2.32}, "agreement": "They agree on its sign, and span 0.06 eV (3% of ωB97M-V's).", "of_which_eV": {"zero-point": -0.34, "spin–orbit": 0.0}}, {"dissociative attachment": "e⁻ + PH2(NEt2) → PH(NEt2) + H⁻", "eV": {"ωB97M-V": 2.34, "PBE0-D3(BJ)": 2.37, "r²SCAN-D4": 2.27, "B2GP-PLYP-D3(BJ)": 2.49, "CCSD(T)": 2.38}, "agreement": "They agree on its sign, and span 0.22 eV (9% of ωB97M-V's).", "of_which_eV": {"zero-point": -0.27, "spin–orbit": 0.0}}, {"ion pair": "e⁻ + PH2(NEt2) → PH(NEt2)⁺ + H⁻ + e⁻", "eV": {"ωB97M-V": 8.79, "PBE0-D3(BJ)": 8.96, "r²SCAN-D4": 8.85, "B2GP-PLYP-D3(BJ)": 8.93, "CCSD(T)": 8.82}, "agreement": "They agree on its sign, and span 0.17 eV (2% of ωB97M-V's).", "of_which_eV": {"zero-point": -0.21, "spin–orbit": 0.0}}]}, {"parts": [{"species": "PH2", "name": "phosphorus dihydride", "spins": {"PH2": "doublet", "PH2⁺": "singlet", "PH2⁻": "singlet"}, "in_ωB97M-V_eV": {"adiabatic ionisation energy": 9.68, "adiabatic electron affinity": 1.23}}, {"species": "NEt2", "name": "diethylaminyl radical", "spins": {"NEt2": "doublet", "NEt2⁺": "singlet", "NEt2⁻": "singlet"}, "in_ωB97M-V_eV": {"adiabatic ionisation energy, to NEt2⁺ (rearranged)": 5.09, "adiabatic electron affinity": 0.66}, "notes": ["NEt2⁺ has 1 stretched or broken C–H bond (1.97 Å) and 1 new N–H contact at a bonding distance (1.02 Å).", "In the search's def2-SVP, the lowest form with the neutral's bonds is a triplet 3.6 eV higher, which may not be a minimum."]}], "thresholds": [{"bond dissociation energy at 0 K": "PH2(NEt2) → PH2 + NEt2", "eV": {"ωB97M-V": 2.77, "PBE0-D3(BJ)": 2.61, "r²SCAN-D4": 2.41, "B2GP-PLYP-D3(BJ)": 2.71, "CCSD(T)": 2.75}, "agreement": "They agree on its sign, and span 0.36 eV (13% of ωB97M-V's).", "of_which_eV": {"zero-point": -0.26, "spin–orbit": 0.0}}, {"dissociative ionisation": "e⁻ + PH2(NEt2) → PH2⁺ + NEt2 + 2 e⁻", "eV": {"ωB97M-V": 12.45, "PBE0-D3(BJ)": 12.6, "r²SCAN-D4": 12.57, "B2GP-PLYP-D3(BJ)": 12.5, "CCSD(T)": 12.54}, "agreement": "They agree on its sign, and span 0.15 eV (1% of ωB97M-V's).", "of_which_eV": {"zero-point": -0.26, "spin–orbit": 0.0}, "dissociation_energy_of_PH2(NEt2)⁺_into_these_in_ωB97M-V_eV": 4.82}, {"dissociative ionisation": "e⁻ + PH2(NEt2) → PH2 + NEt2⁺ (rearranged) + 2 e⁻", "eV": {"ωB97M-V": 7.86, "PBE0-D3(BJ)": 7.78, "r²SCAN-D4": 7.67, "B2GP-PLYP-D3(BJ)": 7.77, "CCSD(T)": 7.87}, "agreement": "They agree on its sign, and span 0.20 eV (3% of ωB97M-V's).", "of_which_eV": {"zero-point": -0.14, "spin–orbit": 0.0}, "dissociation_energy_of_PH2(NEt2)⁺_into_these_in_ωB97M-V_eV": 0.23}, {"dissociative attachment": "e⁻ + PH2(NEt2) → PH2⁻ + NEt2", "eV": {"ωB97M-V": 1.54, "PBE0-D3(BJ)": 1.47, "r²SCAN-D4": 1.29, "B2GP-PLYP-D3(BJ)": 1.6, "CCSD(T)": 1.54}, "agreement": "They agree on its sign, and span 0.31 eV (20% of ωB97M-V's).", "of_which_eV": {"zero-point": -0.28, "spin–orbit": 0.0}}, {"dissociative attachment": "e⁻ + PH2(NEt2) → PH2 + NEt2⁻", "eV": {"ωB97M-V": 2.11, "PBE0-D3(BJ)": 2.03, "r²SCAN-D4": 1.81, "B2GP-PLYP-D3(BJ)": 2.04, "CCSD(T)": 2.02}, "agreement": "They agree on its sign, and span 0.30 eV (14% of ωB97M-V's).", "of_which_eV": {"zero-point": -0.35, "spin–orbit": 0.0}}, {"ion pair": "e⁻ + PH2(NEt2) → PH2⁻ + NEt2⁺ (rearranged) + e⁻", "eV": {"ωB97M-V": 6.63, "PBE0-D3(BJ)": 6.64, "r²SCAN-D4": 6.55, "B2GP-PLYP-D3(BJ)": 6.66, "CCSD(T)": 6.66}, "agreement": "They agree on its sign, and span 0.11 eV (2% of ωB97M-V's).", "of_which_eV": {"zero-point": -0.15, "spin–orbit": 0.0}}]}], "notes": ["In ωB97M-V the lowest dissociative ionisation here is e⁻ + PH2(NEt2) → PH2 + NEt2⁺ (rearranged) + 2 e⁻, at 7.86 eV. It's the lowest in the other methods too.", "Of the thresholds given, the lowest whose ion keeps its own bonds is e⁻ + PH2(NEt2) → PH(NEt2)⁺ + H + 2 e⁻, at 9.55 eV.", "In ωB97M-V the lowest dissociative attachment here is e⁻ + PH2(NEt2) → PH2⁻ + NEt2, at 1.54 eV. It's the lowest in the other methods too."]}, "structures": [{"species": "PH2(NEt2)", "spin": "singlet", "in_ωB97X-D3(BJ)": {"parts": [{"part": "P", "count": 1, "Hirshfeld_charge_e": 0.09}, {"part": "H", "count": 1, "distances_Å": {"P–H": 1.432}, "Hirshfeld_charge_e": -0.03}, {"part": "H", "count": 1, "distances_Å": {"P–H": 1.418}, "Hirshfeld_charge_e": -0.01}, {"part": "NEt2", "count": 1, "distances_Å": {"P–N": 1.699}, "Hirshfeld_charge_e": -0.04}], "angles_degrees": {"H–P–H": [93], "H–P–N": [100, 102]}, "zero_point_energy_eV": 4.32, "atoms_Å": "P 0.000 0.000 0.000; H -0.792 0.913 -0.769; H 0.988 -0.107 -1.012; C -0.501 -1.874 -2.658; C -1.471 -1.789 -1.487; N -0.823 -1.470 -0.216; C -1.526 -1.959 0.971; C -2.878 -1.295 1.233; H -0.057 -0.895 -2.894; H 0.317 -2.577 -2.435; H -1.028 -2.225 -3.559; H -2.270 -1.056 -1.723; H -1.968 -2.766 -1.363; H -0.864 -1.805 1.837; H -1.657 -3.051 0.863; H -3.579 -1.457 0.399; H -3.342 -1.701 2.146; H -2.757 -0.207 1.369"}}, {"species": "PH2(NEt2)⁺", "spin": "doublet", "⟨S²⟩_in_ωB97M-V": 0.76, "starts_relaxed": {"by the learned potential": 30, "by DFT": 3}, "in_ωB97X-D3(BJ)": {"parts": [{"part": "P", "count": 1, "Hirshfeld_charge_e": 0.36, "Hirshfeld_spin": 0.33}, {"part": "H", "count": 2, "distances_Å": {"P–H": 1.411}, "Hirshfeld_charge_e": 0.06, "Hirshfeld_spin": 0.04}, {"part": "NEt2", "count": 1, "distances_Å": {"P–N": 1.67}, "Hirshfeld_charge_e": 0.52, "Hirshfeld_spin": 0.59}], "angles_degrees": {"H–P–H": [104], "H–P–N": [101, 102]}, "zero_point_energy_eV": 4.31, "atoms_Å": "P 0.000 0.000 0.000; H 0.611 0.249 -1.247; H 1.094 -0.153 0.879; C -0.080 -2.914 -2.220; C -1.074 -2.019 -1.481; N -0.512 -1.577 -0.192; C -0.698 -2.447 0.981; C -2.078 -2.271 1.615; H 0.851 -2.372 -2.446; H 0.167 -3.814 -1.638; H -0.530 -3.237 -3.169; H -1.320 -1.128 -2.077; H -2.014 -2.550 -1.271; H 0.100 -2.220 1.702; H -0.550 -3.479 0.628; H -2.886 -2.497 0.903; H -2.171 -2.965 2.463; H -2.214 -1.246 1.991"}}], "run_times": ["ωB97X-D3(BJ) relaxations of a neutral species, with its vibrations, and its single points in four functionals and with spin–orbit coupling, and its ions at that structure, its Hartree–Fock orbitals and its dipole in small fields, in PySCF, 2 runs (17 to 18 atoms): 565 to 671 s each on 8 vCPUs (AMD EPYC).", "CCSD(T) in a quadruple-zeta basis, in PySCF, 9 runs (17 to 18 atoms): 240 to 2,416 s each on 16 vCPUs (AMD EPYC, Intel Xeon).", "search over the ions' shapes, conformers and spins, with the learned potential OrbMol-v2, 4 runs (3 to 18 atoms): 16 to 168 s each on 4 vCPUs (AMD EPYC).", "ωB97X-D3(BJ) relaxations of a cation, with its vibrations, and its single points in four functionals and with spin–orbit coupling, in PySCF, 2 runs (17 to 18 atoms): 327 to 567 s each on 8 vCPUs (AMD EPYC, Intel Xeon).", "ωB97X-D3(BJ) relaxations of an anion, in PySCF (18 atoms): 240 s on 8 vCPUs (AMD EPYC).", "search over shapes, conformers and spins, with the learned potential OrbMol-v2 (17 atoms): 51 s on 4 vCPUs (AMD EPYC).", "ωB97X-D3(BJ) relaxations of an anion, with its vibrations, and its single points in four functionals and with spin–orbit coupling, in PySCF (17 atoms): 544 s on 8 vCPUs (AMD EPYC).", "ωB97X-D3(BJ) relaxations of a neutral species, with its vibrations, and its single points in four functionals and with spin–orbit coupling, and its ions at that structure, its Hartree–Fock orbitals and its dipole in small fields, in PySCF, 3 runs (1 to 15 atoms): 6 to 705 s each on 4 vCPUs (AMD EPYC).", "CCSD(T) in a quadruple-zeta basis, in PySCF, 6 runs (1 to 3 atoms): 4 to 12 s each on 4 vCPUs (AMD EPYC).", "ωB97X-D3(BJ) relaxations of a cation, with its vibrations, and its single points in four functionals and with spin–orbit coupling, in PySCF, 3 runs (1 to 15 atoms): 4 to 371 s each on 4 vCPUs (AMD EPYC).", "ωB97X-D3(BJ) relaxations of an anion, with its vibrations, and its single points in four functionals and with spin–orbit coupling, in PySCF, 3 runs (1 to 15 atoms): 4 to 432 s each on 4 vCPUs (AMD EPYC).", "CCSD(T) in a quadruple-zeta basis, in PySCF, 6 runs (15 atoms): 184 to 854 s each on 8 vCPUs (AMD EPYC, Intel Xeon)."]}